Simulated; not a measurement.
{"formula": "RbMnO4", "space_group": "Pnma", "property": "band gap under pressure", "method": {"name": "r²SCAN, from cells of slightly less and more volume with the shape and atoms relaxed, at 0 K", "program": "dft", "known_error": "In our tests of r²SCAN on nine mostly stiff crystals without moments, the gap's dE/d ln V was on average 1.0 eV from the measured one and its dE/dP 7 meV per GPa, though a soft crystal's error per GPa can be many times that."}, "notes": ["The remaining notes are on the crystal's structure and ground state.", "The gap in r²SCAN is typically 20 to 30% too narrow, by our tests."], "caution": "Some of these results are doubtful; see the notes after them.", "values": {"gap_slope_with_pressure_meV_per_GPa": null, "gap_slope_with_log_volume_eV": null, "least_direct_gap_slope_with_log_volume_eV": null, "hydrostatic_bulk_modulus_GPa": null}, "structure": {"cell": {"a": 9.574, "b": 5.62, "c": 7.626}, "sites": [["Rb", "4c", 0.1904, 0.25, 0.1513], ["Mn", "4c", 0.0467, 0.25, 0.7058], ["O", "4c", 0.1427, 0.25, 0.5354], ["O", "4c", 0.3855, 0.25, 0.8469], ["O", "8d", 0.0795, 0.0185, 0.8203]], "relaxed_in": "r²SCAN", "starting_structure": "a measured one from the Crystallography Open Database"}, "ground_state": {"method": "r²SCAN", "program": "dft", "energy_above_hull_meV_per_atom": 12, "band_gap_eV": 2.28, "magnetic_order": "none"}, "notes_on_the_results": {"notes": ["Under pressure the cell's shape doesn't follow smoothly, so the numbers that follow may be far off, and don't count as results. With 2% less and more volume (steps of 0.02 in ln V), and the shape and atoms relaxed, the pressure changes by +0.39 and −0.35 GPa, which is a bulk modulus of 18.6 GPa. Each 1% of volume changes a by 0.18%, b by 0.51% and c by 0.31%. The r²SCAN gap changes by −31 meV when squeezed and by +28 meV when stretched, so dE/d ln V is 1.47 eV and dE/dP is −79.1 meV per GPa. The least direct gap changes by −29 meV when squeezed and by +27 meV when stretched, so its dE/d ln V is 1.40 eV and its dE/dP is −75.3 meV per GPa.", "Its elastic constants didn't settle whether the structure is mechanically stable, and these results are for it with its symmetry kept."]}, "run_times": {"this_property": ["r²SCAN relaxation in a fixed cell, 8 runs (24 atoms, 90 k-points): from 14 s (1 step) to 38 s (8 steps) on 16 vCPUs (AMD EPYC), summing to 3.4 min.", "r²SCAN single point with band energies, 3 runs (24 atoms, 24 k-points, bands at 54 k-points): 12 to 14 s each on 16 vCPUs (AMD EPYC), summing to 39 s.", "Together these used 64 vCPU-minutes."]}}